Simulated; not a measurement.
{"formula": "Ag2ScTe3", "space_group": "P2_1/m", "property": "orbital make-up of the electronic states", "method": {"name": "r²SCAN+rVV10, with Löwdin's projections of the states", "program": "our DFT code", "known_error": "In our tests on 61 crystals, our DFT code and VASP agreed within 0.05 eV on a centre and 1 point on a share nine times in ten, but another choice of orbitals often changes a share by 10 to 60% of itself, and typically moves a centre by 0.1 eV, or by 0.3 for an early metal's d and 0.7 for a metal's p."}, "notes": ["Our DFT code projects the states on free atoms' orbitals, made orthogonal by Löwdin's method, and our own script averages over energy, so counts and shares are approximate.", "A shell's centre is the mean energy of the middle 80% of its filled states, over all its element's atoms, and its marks are the means around their 10% and 90% points. Its count includes its share of the bonds, so a formally empty shell has one too.", "Energies are from the Fermi level, and states are counted down to −12 eV, or −17 for Sc 3d, Te 5s and Te 5p. A shell may have gaps between its marks, so its centre is a mean and needn't be a level. Weight in a distant band can pull a mark far out, and the centre too.", "Densities of states are of both spins, and are converged to about 5%, except beside narrow peaks and in dips. Those at the Fermi level are averaged over about 0.1 eV, so beside a steep edge they take in its tail.", "The rest of the states lies in shells that aren't named, such as most elements' outer s, or in no orbital, as between the atoms. Most metals' empty p shells aren't projected on, so their neighbours' counts and shares take in part of that weight.", "The d shell of Sc is wide enough to take in part of the neighbours' states, so its weight in the filled states and at the Fermi level can be too high.", "These states are calculated without spin–orbit coupling, which would split Te 5p."], "structure": {"cell": {"a": 7.822, "b": 3.951, "c": 10.987, "beta": 99.1}, "sites": [["Ag", "2e", 0.0626, 0.25, 0.4178], ["Ag", "2e", 0.6027, 0.25, 0.0765], ["Sc", "2e", 0.2214, 0.25, 0.7081], ["Te", "2e", 0.5792, 0.25, 0.8156], ["Te", "2e", 0.7054, 0.25, 0.4783], ["Te", "2e", 0.9569, 0.25, 0.1642]], "relaxed_in": "r²SCAN+rVV10", "starting_structure": "a calculated one from the Alexandria database"}, "values": {"filled_shells": {"Ag 4d": {"electrons_per_atom": 9.8, "centre_eV": -4.39, "lower_mark_eV": -5.1, "upper_mark_eV": -2.8}, "Sc 3d": {"electrons_per_atom": 1.8, "centre_eV": -1.77, "lower_mark_eV": null, "upper_mark_eV": -0.4}, "Te 5s": {"electrons_per_atom": 1.9, "centre_eV": -10.74, "lower_mark_eV": -11.3, "upper_mark_eV": -7.0}, "Te 5p": {"electrons_per_atom": 4.5, "centre_eV": -2.05, "lower_mark_eV": -4.7, "upper_mark_eV": -0.4}}, "states_at_the_fermi_level_per_eV_per_atom": 0.38, "mean_states_per_eV_per_atom_in_ranges_from_the_fermi_level": {"−1.5 to 0 eV": 0.9, "−0.3 to 0 eV": 0.51, "0 to 0.3 eV": 0.29, "0 to 1.5 eV": 0.11}, "shares_at_the_fermi_level_percent": {"Te 5p": 76, "Ag 4d": 10, "Sc 3d": 10, "Te 5s": 1, "the rest": 4}, "states_at_the_fermi_level_per_eV_per_atom_of_its_element": {"Ag 4d": 0.11, "Sc 3d": 0.23, "Te 5s": 0.007, "Te 5p": 0.58}}, "ground_state": {"method": "r²SCAN+rVV10", "program": "our DFT code", "energy_above_hull_meV_per_atom": 92, "magnetic_order": "none"}, "notes_on_the_results": {"notes": ["Part of Sc 3d lies far down, among the s bands, which pull its lower mark down to −6.6 eV, so that isn't given as a value.", "Within 1.5 eV of the Fermi level the density of states, per eV and atom and averaged over about 0.1 eV, is highest (1.12) at −0.60 eV. It stays above half of that from −2.93 to −0.18 eV, which reaches beyond those 1.5 eV. Unaveraged, it is under 0.002, as in a gap or a very light band, from about +1.08 to +1.68 eV."]}, "run_times": {"this_property": ["Our DFT code, r²SCAN+rVV10 single point with density of states (12 atoms, 180 k-points, 918-point k-mesh for the density of states): 2.4 min on 16 vCPUs (Intel Xeon)."]}}